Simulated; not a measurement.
{"material": "amorphous Co₆₈Nb₁₈Sc₁₄", "nominal_atomic_percent": {"Co": 68.0, "Nb": 18.0, "Sc": 14.0}, "how_its_cells_were_made": "The learned potential PET-OMat-S 1.0 cooled 4 melts of about 100 atoms (starting temperature 1700 to 1800 K) at 13 to 15 K/ps, with its pressure corrected to DFT's, to 45% of their starting temperature, and then to 300 K in a few ps. VASP, in r²SCAN at one k-point, with collinear spin from a ferromagnetic start, then relaxed each glass's atoms and volume at 0 K. So fast a quench leaves more disorder than a real glass has, and the composition may really crystallise or unmix.", "cell": "Number 3 of 4. One cell's values scatter about the glass's.", "atoms_in_the_cell": {"Co": 68, "Nb": 18, "Sc": 14}, "structure": {"method": "A learned potential's quench, relaxed in r²SCAN by VASP.", "cubic_cell_side_angstrom": 11.087, "positions_angstrom": {"Co": [[6.86, 8.51, 2.2], [8.88, 7.75, 7.04], [2.02, 0.94, 10.93], [3.0, 10.92, 8.98], [5.42, 10.83, 9.44], [6.49, 0.38, 7.17], [3.69, 2.45, 1.91], [2.36, 8.88, 7.62], [1.55, 11.06, 4.65], [5.94, 9.48, 0.21], [9.81, 10.45, 10.08], [4.83, 9.81, 2.48], [9.82, 2.32, 1.84], [2.85, 5.02, 5.57], [1.49, 8.92, 5.44], [6.38, 7.21, 10.83], [7.83, 2.54, 0.33], [10.66, 6.55, 10.6], [2.29, 0.1, 6.81], [0.35, 0.05, 1.2], [8.1, 6.45, 9.45], [6.89, 4.96, 0.24], [9.17, 8.47, 2.81], [7.78, 5.53, 6.77], [1.21, 2.28, 1.97], [5.32, 7.99, 4.03], [6.65, 6.06, 2.6], [9.36, 4.44, 10.65], [8.63, 1.3, 5.26], [6.4, 1.89, 9.4], [4.56, 5.6, 10.5], [7.95, 4.58, 4.44], [3.73, 10.26, 0.13], [3.92, 6.01, 3.62], [7.9, 9.8, 6.49], [10.51, 3.08, 8.29], [3.95, 3.42, 6.71], [4.16, 1.14, 5.65], [6.16, 7.84, 6.48], [9.14, 3.51, 6.53], [9.82, 5.68, 5.56], [5.41, 3.28, 0.06], [2.33, 4.15, 2.89], [4.08, 1.58, 10.25], [4.52, 1.45, 7.9], [4.93, 1.27, 3.53], [7.67, 0.25, 10.41], [0.1, 7.12, 1.8], [4.35, 4.9, 1.67], [8.22, 9.11, 0.16], [0.77, 4.19, 6.52], [2.2, 8.86, 1.22], [0.73, 4.6, 9.59], [9.82, 8.25, 9.34], [3.74, 10.14, 4.65], [9.56, 6.07, 3.27], [7.96, 1.94, 3.2], [8.54, 4.29, 1.99], [1.08, 7.39, 8.82], [10.44, 7.89, 5.07], [0.47, 0.5, 8.64], [10.99, 0.89, 3.44], [1.03, 6.81, 6.61], [10.49, 8.94, 0.67], [2.25, 6.43, 2.08], [4.31, 3.53, 4.17], [2.95, 8.29, 3.49], [4.68, 3.62, 8.96]], "Nb": [[2.04, 2.38, 8.23], [2.68, 5.37, 8.15], [9.66, 10.21, 4.95], [6.22, 3.51, 2.67], [4.53, 7.49, 1.44], [7.82, 7.48, 4.66], [10.89, 9.49, 7.36], [5.71, 5.47, 5.19], [8.66, 6.71, 0.96], [0.49, 9.3, 3.03], [4.71, 9.88, 6.97], [2.17, 2.49, 4.83], [3.59, 7.41, 5.98], [2.09, 6.59, 10.86], [2.72, 0.21, 2.41], [11.07, 1.45, 6.29], [1.2, 9.56, 10.09], [7.88, 3.83, 8.87]], "Sc": [[5.82, 0.83, 1.14], [10.17, 5.72, 8.09], [4.11, 8.29, 9.45], [7.24, 9.0, 8.79], [8.81, 0.87, 8.02], [10.55, 1.96, 10.55], [8.85, 10.91, 1.91], [5.72, 5.95, 8.2], [0.11, 4.63, 1.38], [6.55, 10.54, 4.43], [10.34, 3.4, 4.12], [2.62, 3.64, 10.98], [1.04, 6.13, 4.2], [6.53, 2.67, 5.99]]}}, "density": {"method": "The volume that VASP's r²SCAN gave after the learned potential's quench.", "known_error": "Against 31 measured amorphous metals it was 3% high on average, and its root-mean-square error in a change was 9%.", "g_per_cm3": 7.69}}